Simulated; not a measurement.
{"formula": "Zr3Zn4Sn2", "space_group": "C2/m", "property": "orbital make-up of the electronic states", "method": {"name": "r²SCAN, with Löwdin's projections of the states", "program": "our DFT code", "known_error": "In our tests on 61 crystals, our DFT code and VASP agreed within 0.05 eV on a centre and 1 point on a share nine times in ten, but another choice of orbitals often changes a share by 10 to 60% of itself, and typically moves a centre by 0.1 eV, or by 0.3 for an early metal's d and 0.7 for a metal's p."}, "notes": ["Our DFT code projects the states on free atoms' orbitals, made orthogonal by Löwdin's method, and our own script averages over energy, so counts and shares are approximate.", "A shell's centre is the mean energy of the middle 80% of its filled states, over all its element's atoms, and its marks are the means around their 10% and 90% points. Its count includes its share of the bonds, so a formally empty shell has one too.", "In our tests against measurement (in arXiv:1505.05245 and arXiv:2007.11150), r²SCAN put the d states of Zn and Cd 1.6 to 3.2 eV too high.", "Energies are from the Fermi level, and states are counted down to −17 eV. A shell may have gaps between its marks, so its centre is a mean and needn't be a level. Weight in a distant band can pull a mark far out, and the centre too.", "Densities of states are of both spins, and are converged to about 5%, except beside narrow peaks and in dips. Those at the Fermi level are averaged over about 0.1 eV, so beside a steep edge they take in its tail.", "The rest of the states lies in shells that aren't named, such as most elements' outer s, or in no orbital, as between the atoms. Most metals' empty p shells aren't projected on, so their neighbours' counts and shares take in part of that weight.", "These states are calculated without spin–orbit coupling, which would split Sn 5p."], "values": {"filled_shells": {"Zr 4d": {"electrons_per_atom": 3.5, "centre_eV": -2.15, "lower_mark_eV": -6.1, "upper_mark_eV": -0.5}, "Zn 3d": {"electrons_per_atom": 9.9, "centre_eV": -7.83, "lower_mark_eV": -8.3, "upper_mark_eV": -7.3}, "Sn 5s": {"electrons_per_atom": 1.4, "centre_eV": -8.48, "lower_mark_eV": -9.9, "upper_mark_eV": -4.7}, "Sn 5p": {"electrons_per_atom": 3.4, "centre_eV": -3.36, "lower_mark_eV": -6.7, "upper_mark_eV": -1.5}}, "states_at_the_fermi_level_per_eV_per_atom": 0.19, "mean_states_per_eV_per_atom_in_ranges_from_the_fermi_level": {"−1.5 to 0 eV": 0.46, "−0.3 to 0 eV": 0.28, "0 to 0.3 eV": 0.17, "0 to 1.5 eV": 0.59}, "shares_at_the_fermi_level_percent": {"Zr 4d": 78, "Sn 5p": 6, "Zn 3d": 2, "Sn 5s": 1, "the rest": 14}, "states_at_the_fermi_level_per_eV_per_atom_of_its_element": {"Zr 4d": 0.45, "Zn 3d": 0.007, "Sn 5s": 0.006, "Sn 5p": 0.048}}, "structure": {"cell": {"a": 10.232, "b": 4.42, "c": 8.283, "beta": 115.62}, "sites": [["Zr", "2a", 0, 0, 0], ["Zr", "4i", 0.3312, 0, 0.333], ["Zn", "4i", 0.0198, 0, 0.3667], ["Zn", "4i", 0.2533, 0, 0.9363], ["Sn", "4i", 0.3859, 0, 0.7218]], "relaxed_in": "r²SCAN", "starting_structure": "a calculated one from the Alexandria database"}, "ground_state": {"method": "r²SCAN", "program": "our DFT code", "energy_above_hull_meV_per_atom": 25, "magnetic_order": "none"}, "notes_on_the_results": {"notes": ["Within 1.5 eV of the Fermi level the density of states, per eV and atom and averaged over about 0.1 eV, is highest (1.00) at +1.10 eV. Within 1.5 eV of the Fermi level it is lowest (0.15) at +0.10 eV."]}, "run_times": {"this_property": ["Our DFT code, r²SCAN single point with density of states (9 atoms, 9×9×9 k-mesh, 17×17×17 k-mesh for the density of states): 85 s on 16 vCPUs (AMD EPYC)."]}}